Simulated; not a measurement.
{"formula": "Ca2Ir2Ga3Al", "space_group": "Cm", "property": "electric field gradients and quadrupole couplings", "method": {"name": "r²SCAN", "program": "dft", "known_error": "These runs use's own PAW data, which differ from the ground state's."}, "notes": ["The gradients are for atoms at rest. Vzz is the tensor's principal value of largest size. A coupling is the size of eQVzz/h, for the isotope's tabulated quadrupole moment Q (Stone, IAEA, INDC(NDS)-0833, 2021). A site's number counts its element's sites in the structure's order.", "Spin–orbit coupling is left out, which can move the gradients at and beside Ir. In our tests it moved some heavy elements' by next to nothing, and Bi's in Bi₂Se₃ by over half."], "structure": {"cell": {"a": 10.533, "b": 4.145, "c": 7.15, "beta": 90.45}, "sites": [["Ca", "2a", 0, 0, 0], ["Ca", "2a", 0.1218, 0, 0.5061], ["Ir", "2a", 0.2739, 0, 0.0044], ["Ir", "2a", 0.8448, 0, 0.5064], ["Ga", "2a", 0.3981, 0, 0.3098], ["Ga", "2a", 0.3988, 0, 0.6984], ["Ga", "2a", 0.7186, 0, 0.8093], ["Al", "2a", 0.7325, 0, 0.1953]], "relaxed_in": "r²SCAN", "starting_structure": "a calculated one from the Open Quantum Materials Database"}, "values": {"sites": {"Ca1": {"Vzz_1e21_V_per_m2": -4.07, "asymmetry": 0.64, "isotope": "43Ca", "quadrupole_coupling_size_MHz": 4.01, "highest_NQR_line_MHz": 0.823}, "Ca2": {"Vzz_1e21_V_per_m2": -3.65, "asymmetry": 0.79, "isotope": "43Ca", "quadrupole_coupling_size_MHz": 3.6, "highest_NQR_line_MHz": 0.72}, "Ir1": {"Vzz_1e21_V_per_m2": 13.6, "asymmetry": 0.24, "Vzz_axis": "at 76° to its shortest bond (to Al)", "isotope": "191Ir", "quadrupole_coupling_size_MHz": 269, "highest_NQR_line_MHz": 136}, "Ir2": {"Vzz_1e21_V_per_m2": 12.7, "asymmetry": 0.12, "Vzz_axis": "along a", "isotope": "191Ir", "quadrupole_coupling_size_MHz": 251, "highest_NQR_line_MHz": 126}, "Ga1": {"Vzz_1e21_V_per_m2": 8.71, "asymmetry": 0.02, "isotope": "69Ga", "quadrupole_coupling_size_MHz": 36.0, "highest_NQR_line_MHz": 18.0}, "Ga2": {"Vzz_1e21_V_per_m2": 8.78, "asymmetry": 0.15, "isotope": "69Ga", "quadrupole_coupling_size_MHz": 36.3, "highest_NQR_line_MHz": 18.2}, "Ga3": {"Vzz_1e21_V_per_m2": 9.26, "asymmetry": 0.08, "isotope": "69Ga", "quadrupole_coupling_size_MHz": 38.3, "highest_NQR_line_MHz": 19.2}, "Al": {"Vzz_1e21_V_per_m2": 3.85, "asymmetry": 0.07, "isotope": "27Al", "quadrupole_coupling_size_MHz": 13.6, "highest_NQR_line_MHz": 4.09}}}, "ground_state": {"method": "r²SCAN", "program": "dft", "energy_above_hull_meV_per_atom": 84, "magnetic_order": "none"}, "notes_on_the_results": {"notes": ["By Löwdin's projections in the DFT code, Ir1's d orbitals hold 8.22 electrons, and dxy + dx²−y² − (dxz + dyz)/2 − dz² is −0.09, with z along the axis of Vzz; Ir2's d orbitals hold 8.20 electrons, and dxy + dx²−y² − (dxz + dyz)/2 − dz² is −0.11, with z along the axis of Vzz. These counts move charge from anions to cations, so they compare only between sites with like neighbours, and to about 0.03 electron. A positive imbalance makes Vzz more positive, but uneven p orbitals, which aren't counted, often outweigh it.", "The gradient at Ir1 and Ir2 is less sure than the known error says.", "At Ca1, Ca2, Ga1, Ga2, Ga3 and Al, a coarser mesh of k-points may change the gradient by up to a quarter, or by 0.04 × 10²¹ V/m² where it is small."]}, "run_times": {"this_property": ["r²SCAN single point with electric field gradients (8 atoms, 2,560 k-points): 47 s on 16 vCPUs (Intel Xeon).", "r²SCAN single point with electric field gradients on a coarser k-mesh as a check (8 atoms, 1,296 k-points): 2.4 min on 4 vCPUs (Intel Xeon).", "r²SCAN single point (8 atoms, 576 k-points): 18 s on 16 vCPUs (AMD EPYC).", "Together these used 27 vCPU-minutes."]}}